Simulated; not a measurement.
{"formula": "RbMnAuCl6", "space_group": "C2", "property": "relaxed structure and formation energy", "method": {"name": "r²SCAN+U+rVV10 (U = 1.7 eV on Mn)", "program": "dft", "known_error": "On oxides and halides with a U in our tests, it missed measured formation enthalpies by 0.03 eV per atom and volumes by 2% on average. Its competing phases and elements may have used any of our builds. Put on one zero, their energies agreed within 0.13 meV per atom in nine of ten, but about one magnetic run in fifty ended in another state."}, "notes": ["A learned potential took the relaxation's first steps, and DFT finished it. No distortion of lower symmetry was looked for, except any that an order of spins or orbitals brings, so the crystal may be unstable against one.", "The values with spin–orbit coupling rest on a further run, with no atom moved and the spins started along c. All the others leave it out.", "The hull is built from a list of measured and predicted phases of these elements, in the same method. Most of those were relaxed by a learned potential and then loosely by DFT, which in a few left the potential's cell as it was.", "The energies of the metals with a U, and of O₂, F₂ and Cl₂, each have a shift that is fitted to measured formation enthalpies.", "A label such as Cl1 counts that element's sites, in the structure's order.", "The formation energy is relative to bcc Rb, Mn's fitted energy, fcc Au and Cl₂'s fitted energy.", "Our list of phases has no other structure of this formula, so none was compared.", "In our tests on five chlorides and bromides, the gap in r²SCAN with a U was up to 1.5 eV too narrow.", "r²SCAN+U+rVV10 can choose the wrong magnetic order, or give one to a crystal that really has none."], "caution": "Some of these results are doubtful; see the notes after them.", "values": {"formation_energy_eV_per_atom": -1.192, "energy_above_hull_meV_per_atom": 93, "band_gap_eV": 1.17, "gap_is_direct": false, "least_direct_gap_eV": 1.22, "density_g_per_cm3": 3.44, "volume_Å3_per_atom": 29.53, "magnetic_order": "ferromagnetic", "kind_of_order_is_decided_in_this_method": false, "net_moment_μB_per_formula_unit": 5.0, "formation_energy_with_spin_orbit_eV_per_atom": -1.198, "band_gap_with_spin_orbit_eV": 1.21, "dimensions_of_bonding": 3, "is_polar": true, "nearest_neighbours_Å": {"Au–Cl": 2.3, "Mn–Cl": 2.37, "Rb–Cl": 3.22}, "neighbours": {"Rb": "8 Cl (6 at 3.22 to 3.29 and 2 at 3.94 Å)", "Mn": "6 Cl (2 at 2.37, 2 at 2.65 and 2 at 2.70 Å) [MnCl₆ octahedron, uneven bonds, angles 73 to 122°]", "Au": "6 Cl (2 at 2.30, 2 at 2.31 and 2 at 3.17 Å) [AuCl₄ square, angles 86 to 92°]", "Cl1": "1 Au at 2.30 Å, 1 Mn at 2.65 Å (Au–Cl–Mn 101°) and 1 Rb at 3.22 Å", "Cl2": "1 Mn at 2.37 Å, 1 Au at 3.17 Å and 2 Rb at 3.29 and 3.94 Å", "Cl3": "1 Au at 2.31 Å, 1 Mn at 2.70 Å (Au–Cl–Mn 97°) and 1 Rb at 3.26 Å"}, "shortest_distances_of_other_pairs_Å": {"Mn–Au": 3.77}, "lowest_mixture_of_other_formulas": [{"formula": "RbAuCl4", "space_group": "C2/c", "share_of_atoms": 0.667, "formation_energy_eV_per_atom": -1.109, "structure_is_from": "the Materials Project"}, {"formula": "MnCl2", "space_group": "R-3m", "share_of_atoms": 0.333, "formation_energy_eV_per_atom": -1.635, "structure_is_from": "the Materials Project"}], "energy_above_that_mixture_meV_per_atom": 93}, "structure": {"cell": {"a": 7.033, "b": 10.341, "c": 7.378, "beta": 97.93}, "sites": [["Rb", "2a", 0, 0, 0], ["Mn", "2b", 0, 0.3365, 0.5], ["Au", "2b", 0, 0.7057, 0.5], ["Cl", "4c", 0.142, 0.5427, 0.6835], ["Cl", "4c", 0.1715, 0.2257, 0.7531], ["Cl", "4c", 0.1845, 0.8608, 0.6683]], "relaxed_in": "r²SCAN+U+rVV10 (U = 1.7 eV on Mn)", "before_relaxation": {"source": "a calculated one from the Alexandria database", "space_group": "C2", "cell": {"a": 7.512, "b": 10.815, "c": 7.17, "beta": 97.76}, "sites": [["Rb", "2a", 0, 0, 0], ["Mn", "2b", 0, 0.3481, 0.5], ["Au", "2b", 0, 0.6948, 0.5], ["Cl", "4c", 0.1187, 0.5143, 0.6932], ["Cl", "4c", 0.1342, 0.2156, 0.7134], ["Cl", "4c", 0.1897, 0.8432, 0.6818]]}}, "notes_on_the_results": {"notes": ["Another state ties with parallel spins, which are shown by convention.", "The lowest orders that were compared lie within 1 meV per magnetic atom of each other, so in this method the crystal would order only below about 10 K, if at all, unless other pairs of spins couple more strongly.", "Through its 6 Cl, Mn shares edges with 3 Au. Through its 6 Cl, Au shares edges with 3 Mn. That count leaves out Rb.", "The magnetic order is undecided, since the lowest states are too close to rank with confidence.", "Occupations of the d shells' natural orbitals, out of 1 for each spin, with U = 1.7 eV on Mn: Mn, majority 1.00 × 3, 0.99 × 2 and minority 0.09, 0.08, 0.04, 0.03, 0.02.", "The band gap runs from the top of the valence bands at a point near k = (0.36, 0.82, −0.15) in the majority spin to the bottom of the conduction bands at a point near k = (0, 0.56, 0.5) in the other. The least direct gap within one spin lies at the zone-boundary point k = (0.5, 0.5, 0). Here k is in the reciprocal axes of the conventional cell."]}, "run_times": {"relaxation_and_ground_state": ["The learned potential PET-OMat, first guess at the structure, which DFT may not use (9 atoms): 7 s on 4 vCPUs (Intel Xeon).", "r²SCAN+U+rVV10 single point, 6 runs (9 atoms, spin-polarised): from 9 s to 13 s (both of those: 36 k-points) on 4 vCPUs (AMD EPYC), summing to 65 s.", "r²SCAN+U+rVV10 single point, 7 runs (spin-polarised): from 11 s (18 atoms, 24 k-points, light settings) to 33 s (18 atoms, 72 k-points) on 16 vCPUs, summing to 2.3 min.", "r²SCAN+U+rVV10 search for the lowest filling of the orbitals (9 atoms, 8 k-points, spin-polarised, light settings): 16 s on 4 vCPUs (AMD EPYC).", "r²SCAN+U+rVV10 relaxation, 2 runs (9 atoms, 64 k-points, spin-polarised): 8 s (2 steps) and 34 s (11 steps) on 16 vCPUs.", "r²SCAN+U+rVV10 single point with band energies, 2 runs (9 atoms, 144 k-points, spin-polarised): 12 s (bands at 67 k-points) and 16 s (bands at 31 k-points) on 16 vCPUs.", "r²SCAN+U+rVV10 single point with band energies (9 atoms, 24 k-points, bands at 17 k-points, spin-polarised): 12 s on 4 vCPUs (AMD EPYC).", "r²SCAN+U+rVV10+SOC single point with band energies (9 atoms, 24 k-points, bands at 17 k-points): 17 s on 16 vCPUs (Intel Xeon).", "Together these used 66 vCPU-minutes."]}}